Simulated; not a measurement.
{"formula": "RbGdSe4", "space_group": "P4/nbm", "property": "magnetic ground state among collinear orders", "method": {"name": "r²SCAN+rVV10", "program": "dft", "known_error": "On compounds whose moments are Gd's in our tests, it told rightly whether a magnet has a net moment or is an antiferromagnet in 74 of 88, and gave a net moment to 14 of the 68 antiferromagnets. Its competing phases and elements may have used any of our builds. Put on one zero, their energies agreed within 0.13 meV per atom in nine of ten, but about one magnetic run in fifty ended in another state."}, "notes": ["The moments are spins alone, and a site's is that within a sphere whose radius is about 0.4 of its atom's shortest bond."], "caution": "Some of these results are doubtful; see the notes after them.", "structure": {"origin_choice": 2, "cell": {"a": 6.286, "c": 8.52}, "sites": [["Rb", "2a", 0.25, 0.25, 0], ["Gd", "2b", 0.25, 0.25, 0.5], ["Se", "8m", 0.1151, 0.8849, 0.2972]], "relaxed_in": "r²SCAN+rVV10", "starting_structure": "a calculated one from the Open Quantum Materials Database"}, "values": {"magnetic_order": "antiferromagnetic", "kind_of_order_is_decided_in_this_method": true, "net_moment_μB_per_formula_unit": 0.0, "site_moments_μB": {"Gd": [7.02, -7.02]}, "list_of_orders": [{"order": "spins opposed in all of the Gd–Gd pairs at 4.44 Å, none at 6.29 Å and all at 8.52 Å", "energy_meV_per_magnetic_atom": -3.1}, {"order": "the ground state's order (spins opposed in all of the Gd–Gd pairs at 4.44 Å, none at 6.29 Å and none at 8.52 Å)", "energy_meV_per_magnetic_atom": -3.1}, {"order": "spins opposed in half of the Gd–Gd pairs at 4.44 Å, all at 6.29 Å and none at 8.52 Å", "energy_meV_per_magnetic_atom": -2.4}, {"order": "spins opposed in half of the Gd–Gd pairs at 4.44 Å, all at 6.29 Å and all at 8.52 Å", "energy_meV_per_magnetic_atom": -2.4}, {"order": "parallel spins", "energy_meV_per_magnetic_atom": 0}]}, "ground_state": {"method": "r²SCAN+rVV10", "program": "dft", "energy_above_hull_meV_per_atom": 0}, "notes_on_the_results": {"notes": ["By their coarse meshes of k-points, the list's energies can be several meV off.", "Spins are opposed in all of the Gd–Gd pairs at 4.44 Å and in none at 6.29 Å. The spins form alternating (100) layers, 3.1 Å apart.", "This is the lowest state found from eight collinear starts. The list's distances and energies, per Gd, are from rougher runs with fewer k-points, on the structure relaxed from parallel spins. With the full k-points, and relaxed only where that promised a gain, this state lies 3.1 meV per Gd below parallel spins. Relaxing this order promised next to no gain, so its structure is the one to which the parallel start relaxed. The list leaves out further states, from −2.1 up.", "At its size, the gap in r²SCAN+rVV10 is typically 20 to 40% too narrow, by our tests, and can be under half the real one."]}}